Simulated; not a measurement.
{"formula": "Sc2Mg2Ag3Zn", "space_group": "P-4m2", "property": "relaxed structure and formation energy", "method": {"name": "r²SCAN", "program": "dft", "known_error": "On alloys and other crystals with few anions or none in our tests, it missed measured formation enthalpies by 0.05 eV per atom and volumes by 1.5% on average. Its competing phases and elements may have used any of our builds. Put on one zero, their energies agreed within 0.13 meV per atom in nine of ten, but about one magnetic run in fifty ended in another state."}, "notes": ["A learned potential took the relaxation's first steps, and DFT finished it. No distortion of lower symmetry was looked for, except any that an order of spins or orbitals brings, so the crystal may be unstable against one.", "The hull is built from a list of measured and predicted phases of these elements, in the same method. Most of those were relaxed by a learned potential and then loosely by DFT, which in a few left the potential's cell as it was.", "In our tests the cohesive energies of 22 transition metals missed by 0.4 eV per atom on average, and a compound carries its elements' errors in proportion.", "The states at the Fermi level are averaged over about 0.1 eV.", "A label such as Ag1 counts that element's sites, in the structure's order.", "The formation energy is relative to hcp Sc (ferromagnetic in r²SCAN, unlike the real metal; the moments lower that metal by about 40 meV per Sc atom), hcp Mg, fcc Ag and hcp Zn.", "Our list of phases has no other structure of this formula, so none was compared."], "structure": {"cell": {"a": 4.712, "c": 6.69}, "sites": [["Sc", "2g", 0, 0.5, 0.2545], ["Mg", "2g", 0, 0.5, 0.7483], ["Ag", "1a", 0, 0, 0], ["Ag", "1b", 0.5, 0.5, 0], ["Ag", "1c", 0.5, 0.5, 0.5], ["Zn", "1d", 0, 0, 0.5]], "relaxed_in": "r²SCAN", "before_relaxation": {"source": "a calculated one from the Open Quantum Materials Database", "space_group": "P-4m2", "cell": {"a": 4.753, "c": 6.718}, "sites": [["Sc", "2g", 0, 0.5, 0.2545], ["Mg", "2g", 0, 0.5, 0.7487], ["Ag", "1a", 0, 0, 0], ["Ag", "1b", 0.5, 0.5, 0], ["Ag", "1c", 0.5, 0.5, 0.5], ["Zn", "1d", 0, 0, 0.5]]}}, "values": {"formation_energy_eV_per_atom": -0.277, "energy_above_hull_meV_per_atom": 9, "cohesive_energy_eV_per_atom": 2.97, "band_gap_eV": 0.0, "states_at_fermi_level_per_eV_per_atom": 0.6, "unenhanced_sommerfeld_coefficient_mJ_per_K2_per_mol_of_atoms": 1.42, "density_g_per_cm3": 5.9, "volume_Å3_per_atom": 18.56, "magnetic_order": "none", "dimensions_of_bonding": 3, "is_polar": false, "nearest_neighbours_Å": {"Sc–Ag": 2.87, "Sc–Zn": 2.87, "Mg–Ag": 2.88}, "neighbours": {"Sc": "6 Ag (2 at 2.87 and 4 at 2.91 Å), 2 Zn at 2.87 Å and 6 Mg (1 at 3.30, 4 at 3.33 and 1 at 3.39 Å)", "Mg": "6 Ag (2 at 2.88 and 4 at 2.90 Å), 2 Zn at 2.88 Å and 6 Sc (1 at 3.30, 4 at 3.33 and 1 at 3.39 Å)", "Ag1": "4 Mg at 2.90 Å, 4 Sc at 2.91 Å, 4 Ag at 3.33 Å and 2 Zn at 3.34 Å", "Ag2": "4 Mg at 2.90 Å, 4 Sc at 2.91 Å and 6 Ag (4 at 3.33 and 2 at 3.34 Å)", "Ag3": "4 Sc at 2.87 Å, 4 Mg at 2.88 Å, 4 Zn at 3.33 Å and 2 Ag at 3.34 Å", "Zn": "4 Sc at 2.87 Å, 4 Mg at 2.88 Å and 6 Ag (4 at 3.33 and 2 at 3.34 Å)"}, "lowest_mixture_of_other_formulas": [{"formula": "ScMgAg2", "space_group": "Fm-3m", "share_of_atoms": 0.5, "formation_energy_eV_per_atom": -0.263, "structure_is_from": "the Materials Project"}, {"formula": "MgAg", "space_group": "Pm-3m", "share_of_atoms": 0.25, "formation_energy_eV_per_atom": -0.211, "structure_is_from": "the Materials Project"}, {"formula": "ScZn", "space_group": "Pm-3m", "share_of_atoms": 0.25, "formation_energy_eV_per_atom": -0.407, "structure_is_from": "the Materials Project"}], "energy_above_that_mixture_meV_per_atom": 9}, "notes_on_the_results": {"notes": ["No lower state came from starting with parallel or opposed spins."]}, "run_times": {"relaxation_and_ground_state": ["The learned potential PET-MAD, first guess at the structure, which DFT may not use (8 atoms): 11 s on 4 vCPUs (AMD EPYC).", "r²SCAN single point, 10 runs: from 10 s (8 atoms, 216 k-points, light settings) to 39 s (16 atoms, 128 k-points, spin-polarised, light settings) on 4 vCPUs (AMD EPYC), summing to 3.2 min.", "r²SCAN single point, 2 runs (16 atoms, spin-polarised, light settings): 17 s (128 k-points) and 18 s (108 k-points) on 16 vCPUs (AMD EPYC).", "r²SCAN relaxation (8 atoms, 256 k-points, 5 steps): 22 s on 4 vCPUs (AMD EPYC).", "r²SCAN single point with band energies (8 atoms, 294 k-points, bands at 157 k-points): 24 s on 4 vCPUs (AMD EPYC).", "Together these used 26 vCPU-minutes."]}}